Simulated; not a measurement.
{"material": "amorphous SiO₂/largely crystalline HfO₂ with an oxide layer of 50% Ba and 50% Po", "family": "dipole layers between amorphous silica and largely crystalline hafnia", "design": {"dopant": "Ba", "codopant": "Po", "share": 50}, "added_cations_1e14_per_cm2": {"Ba": 3.63, "Po": 3.63}, "method": "Learned potentials made this structure. NEP89 quenched the two films, and PET-MAD relaxed them, and then, with every mass set to 25 u, melted the middle of the stack at 5000 K, held it at 3200 K for 4.5 ps, cooled it to 1400 K in 9 ps and then to 100 K, and relaxed it. r²SCAN at 500 eV (PAW, Γ point, dipole correction) then relaxed it for up to 12 steps, towards 0.12 eV/Å. Atoms tagged 0 stayed where the potentials put them, and those tagged 2 moved as one body. The undoped stacks' and crystalline oxides' values were calculated beforehand in the DFT code, with the same PAW files. A threshold shift is the vacuum step of a blank, which is the same stack with a layer of HfO₂, less this stack's.", "check_against_measurements": "This method missed its check: for six elements, differences between mean shifts were 0.32 V off, where 0.25 was allowed and predicting no change gives 0.44. That supports a large change's direction, and not its size. The other quantities are unchecked. No measured shift was compared for Ba. No measured shift was compared for Po.", "limits": "There is no silicon channel, gate metal or fixed charge, and the layer was put at the interface by hand. The potentials have no explicit long-range electrostatics. PET-MAD's energies favour large dipoles more than r²SCAN's do, so it probably exaggerates differences between layers. The slab's free faces can set its gap. The melt's height is fixed by an assumed volume for each oxide, which the added thickness mostly repeats.", "note": "This is one small glass. Its step scatters from glass to glass by 0.6 to 1.2 V, depending on the layer, so only the mean of many is a prediction. A state's shares are as the DFT code divides it among the atoms, and another division would give other shares.", "zero_of_the_shifts": "The blank only adds HfO₂ to HfO₂, which should shift nothing, yet its vacuum step lies 0.26 ± 0.05 V from that of the stack with no layer, for an unknown cause. So the zero of these shifts is unsure by about that much, and those from the blank were mostly more negative than the measured ones.", "threshold_shift_of_all_cells_V": {"mean": -1.152, "standard_error": 0.073, "cells": 127, "mean_from_the_stack_with_no_layer": -0.888}, "r2SCAN": {"vacuum_step_hafnia_less_silica_eV": 1.083, "slab_gap_eV": 1.632, "highest_filled_state_shares": {"Si": 0.0, "O": 0.95, "Hf": 0.05, "Po": 0.0, "Ba": 0.0}, "lowest_empty_state_shares": {"Si": 0.05, "O": 0.44, "Hf": 0.0, "Po": 0.51, "Ba": 0.0}, "threshold_shift_V": -2.331, "largest_force_left_eV_per_angstrom": 0.113, "dopants": {"Ba": {"effective_coordination_number": 5.47, "oxygen_bond_angstrom": 2.677, "share_of_its_oxygens_on_Si": 0.44, "share_of_its_oxygens_on_Hf": 0.56}, "Po": {"effective_coordination_number": 3.13, "oxygen_bond_angstrom": 2.021, "share_of_its_oxygens_on_Si": 0.5, "share_of_its_oxygens_on_Hf": 0.36}}, "Si_O_Si_bridges": 42, "oxygens_on_one_Si": 13, "O_O_bonds": 0}, "structure_from_the_learned_potentials": {"cell_angstrom": [10.5, 10.5, 30.0], "elements": "Si O O O O O O Si O Si O O Si O Si Si O O O O O O O Si O Si Si Si O Si O O Si O Si O O O Si Si O O O O O O Si Si O O O O O O Si Si O O O O O Si Si O O O O Si O Si O Si Hf O O Hf O O Hf Hf Hf O O Hf O O Hf O O O O O O Hf Hf O O Hf O O O O O O O O Hf O O Hf O O Hf Hf O O Hf O O O O O O Hf O Hf O O O Hf O O O Hf Hf Hf Hf O O O O O Hf Hf O O Po O O O O Ba Po Po Po O O O O O Ba Ba Ba O", "tags": "11101010101011101001100101010110001111101001011000011100110100110100000121111222111222112121221211121112111222122122121122212111121221212121222211111111111111111111", "positions_angstrom": [[7.122, 4.106, 12.046], [9.588, 0.458, 10.833], [3.149, 2.614, 12.942], [4.388, 4.452, 6.292], [2.546, 8.383, 11.927], [7.135, 4.186, 6.225], [5.334, 0.183, 14.975], [8.097, 5.47, 6.6], [5.894, 3.04, 12.12], [2.338, 1.19, 6.036], [6.129, 1.101, 10.056], [5.652, 2.505, 7.669], [5.904, 7.592, 9.777], [7.277, 6.734, 9.915], [10.097, 3.808, 13.058], [0.326, 8.301, 8.661], [5.882, 8.086, 12.747], [5.387, 7.601, 8.269], [7.51, 8.94, 7.203], [3.903, 9.967, 10.377], [1.712, 5.653, 19.099], [2.685, 3.723, 8.004], [7.8, 0.941, 7.793], [5.318, 6.682, 12.312], [9.202, 10.196, 5.647], [5.413, 10.33, 10.861], [0.176, 9.542, 5.979], [2.969, 7.677, 13.31], [9.549, 5.746, 5.899], [0.439, 1.427, 10.986], [0.086, 5.301, 12.515], [5.148, 8.707, 6.008], [6.307, 1.23, 8.441], [0.181, 9.492, 7.593], [2.401, 9.496, 10.787], [6.44, 5.52, 12.552], [9.489, 8.236, 9.587], [4.876, 6.789, 10.728], [7.36, 5.234, 9.298], [5.132, 10.328, 6.264], [8.398, 3.769, 12.981], [1.743, 5.409, 6.064], [5.978, 4.854, 8.506], [0.038, 3.564, 14.548], [0.517, 6.892, 7.871], [3.464, 2.181, 9.875], [3.832, 5.533, 17.064], [0.481, 6.482, 6.297], [0.49, 7.967, 5.511], [2.345, 2.781, 5.578], [3.814, 0.568, 5.718], [6.344, 9.08, 10.269], [1.6, 8.75, 9.579], [0.091, 2.566, 12.078], [2.765, 4.144, 6.434], [6.256, 7.944, 6.939], [7.647, 4.217, 10.506], [10.216, 7.96, 12.311], [8.501, 5.274, 8.175], [5.547, 10.458, 12.456], [6.557, 0.323, 5.601], [7.849, 10.387, 6.532], [5.44, 9.426, 13.871], [7.559, 7.742, 17.209], [1.267, 0.123, 5.406], [0.889, 2.255, 9.649], [5.297, 0.058, 7.889], [2.272, 2.344, 8.749], [1.971, 1.234, 7.62], [5.749, 4.013, 7.115], [7.004, 6.656, 6.32], [0.074, 6.728, 13.377], [9.83, 2.189, 24.158], [4.466, 0.486, 20.697], [1.68, 2.198, 18.986], [0.245, 5.72, 20.464], [1.732, 0.328, 20.816], [3.432, 3.938, 24.585], [1.99, 7.437, 23.063], [4.581, 5.686, 24.151], [2.91, 3.847, 19.28], [1.586, 0.311, 11.322], [4.436, 7.308, 20.634], [9.829, 5.689, 24.167], [5.83, 5.687, 22.566], [5.872, 0.436, 24.532], [0.26, 2.17, 20.412], [6.986, 5.62, 18.942], [8.681, 7.44, 24.594], [6.633, 8.658, 14.841], [8.684, 0.445, 24.593], [1.686, 3.886, 20.954], [8.682, 3.937, 24.588], [4.579, 9.184, 24.157], [0.251, 9.186, 20.42], [0.58, 9.182, 22.582], [9.451, 2.027, 18.771], [8.249, 3.927, 18.932], [8.564, 4.047, 16.999], [0.624, 3.94, 24.531], [6.959, 7.403, 20.902], [2.831, 4.217, 17.155], [9.512, 5.898, 18.79], [3.108, 9.185, 22.769], [9.678, 7.463, 20.757], [1.516, 9.03, 18.623], [2.971, 7.385, 19.221], [8.36, 2.19, 22.769], [0.624, 0.439, 24.532], [7.246, 7.439, 23.06], [6.943, 2.268, 18.95], [3.432, 7.437, 24.584], [9.831, 9.188, 24.169], [5.674, 5.618, 20.443], [8.359, 9.191, 22.782], [3.104, 5.687, 22.768], [8.177, 0.453, 19.247], [0.587, 2.188, 22.576], [6.962, 3.945, 20.942], [6.981, 0.511, 20.942], [0.578, 5.692, 22.58], [3.111, 2.186, 22.775], [5.873, 3.944, 24.532], [5.625, 2.24, 20.449], [3.433, 0.435, 24.588], [5.435, 9.161, 20.535], [4.422, 3.97, 20.665], [4.199, 2.202, 18.861], [2.992, 6.95, 17.069], [7.247, 0.44, 23.065], [1.725, 7.557, 20.86], [8.358, 5.69, 22.779], [5.872, 7.433, 24.528], [8.179, 7.456, 19.182], [7.244, 3.94, 23.06], [3.044, 0.538, 19.209], [4.579, 2.187, 24.164], [9.686, 0.438, 20.748], [5.833, 2.193, 22.581], [6.765, 9.254, 19.103], [0.623, 7.439, 24.541], [5.833, 9.183, 22.575], [1.994, 3.937, 23.059], [1.996, 0.436, 23.061], [9.644, 6.622, 14.633], [4.289, 5.616, 18.697], [8.86, 9.075, 11.293], [3.907, 6.34, 13.044], [0.333, 10.484, 15.987], [7.612, 0.246, 17.131], [4.918, 5.212, 15.97], [7.301, 5.893, 15.497], [3.932, 3.512, 11.45], [6.257, 9.319, 16.787], [1.822, 9.36, 16.502], [3.838, 8.764, 14.153], [4.015, 9.171, 19.0], [2.98, 0.397, 17.078], [9.691, 3.946, 20.46], [9.311, 9.211, 18.957], [4.077, 2.359, 15.516], [9.129, 1.818, 15.87], [0.413, 5.314, 16.575], [1.592, 7.115, 13.958]]}, "structure_after_r2SCAN": {"cell_angstrom": [10.5, 10.5, 30.0], "elements": "Si O O O O O O Si O Si O O Si O Si Si O O O O O O O Si O Si Si Si O Si O O Si O Si O O O Si Si O O O O O O Si Si O O O O O O Si Si O O O O O Si Si O O O O Si O Si O Si Hf O O Hf O O Hf Hf Hf O O Hf O O Hf O O O O O O Hf Hf O O Hf O O O O O O O O Hf O O Hf O O Hf Hf O O Hf O O O O O O Hf O Hf O O O Hf O O O Hf Hf Hf Hf O O O O O Hf Hf O O Po O O O O Ba Po Po Po O O O O O Ba Ba Ba O", "tags": "11101010101011101001100101010110001111101001011000011100110100110100000121111222111222112121221211121112111222122122121122212111121221212121222211111111111111111111", "positions_angstrom": [[7.043, 4.044, 12.007], [9.604, 0.38, 10.842], [3.127, 2.492, 12.978], [4.388, 4.452, 6.292], [2.508, 8.315, 11.878], [7.135, 4.186, 6.225], [4.964, 0.16, 14.91], [8.097, 5.47, 6.6], [5.797, 3.0, 12.019], [2.338, 1.19, 6.036], [6.13, 1.062, 10.045], [5.652, 2.505, 7.669], [5.884, 7.562, 9.783], [7.271, 6.722, 9.92], [9.993, 3.736, 13.05], [0.326, 8.301, 8.661], [5.76, 8.025, 12.706], [5.387, 7.601, 8.269], [7.51, 8.94, 7.203], [3.886, 9.922, 10.327], [1.312, 5.687, 19.021], [2.685, 3.723, 8.004], [7.8, 0.941, 7.793], [5.225, 6.621, 12.272], [9.202, 10.196, 5.647], [5.382, 10.3, 10.838], [0.176, 9.542, 5.979], [2.862, 7.565, 13.264], [9.549, 5.746, 5.899], [0.426, 1.389, 10.985], [-0.023, 5.21, 12.445], [5.148, 8.707, 6.008], [6.307, 1.23, 8.441], [0.181, 9.492, 7.593], [2.391, 9.467, 10.78], [6.35, 5.454, 12.504], [9.462, 8.258, 9.542], [4.84, 6.719, 10.668], [7.359, 5.223, 9.302], [5.132, 10.328, 6.264], [8.3, 3.669, 12.929], [1.743, 5.409, 6.064], [5.978, 4.854, 8.506], [-0.092, 3.53, 14.548], [0.517, 6.892, 7.871], [3.461, 2.193, 9.872], [3.487, 5.557, 17.002], [0.481, 6.482, 6.297], [0.49, 7.967, 5.511], [2.345, 2.781, 5.578], [3.814, 0.568, 5.718], [6.328, 9.049, 10.264], [1.601, 8.736, 9.554], [0.045, 2.517, 12.067], [2.765, 4.144, 6.434], [6.256, 7.944, 6.939], [7.618, 4.183, 10.483], [10.16, 7.882, 12.199], [8.501, 5.274, 8.175], [5.476, 10.415, 12.425], [6.557, 0.323, 5.601], [7.849, 10.387, 6.532], [5.267, 9.424, 13.848], [7.307, 7.778, 17.129], [1.267, 0.123, 5.406], [0.887, 2.232, 9.647], [5.297, 0.058, 7.889], [2.272, 2.344, 8.749], [1.971, 1.234, 7.62], [5.749, 4.013, 7.115], [7.004, 6.656, 6.32], [-0.056, 6.64, 13.297], [9.372, 2.232, 24.087], [4.018, 0.534, 20.613], [1.257, 2.263, 18.912], [-0.161, 5.752, 20.402], [1.286, 0.36, 20.704], [2.974, 3.98, 24.514], [1.531, 7.479, 22.992], [4.122, 5.729, 24.08], [2.496, 3.896, 19.222], [1.597, 0.288, 11.306], [4.005, 7.368, 20.55], [9.37, 5.731, 24.096], [5.372, 5.73, 22.495], [5.414, 0.478, 24.461], [-0.159, 2.213, 20.364], [6.584, 5.675, 18.866], [8.222, 7.482, 24.522], [6.529, 8.787, 14.764], [8.225, 0.488, 24.522], [1.244, 3.938, 20.874], [8.223, 3.98, 24.517], [4.12, 9.226, 24.086], [-0.172, 9.224, 20.362], [0.121, 9.224, 22.51], [9.055, 2.051, 18.717], [7.831, 3.97, 18.868], [8.202, 4.053, 16.927], [0.165, 3.982, 24.46], [6.518, 7.458, 20.819], [2.477, 4.25, 17.078], [9.12, 5.932, 18.723], [2.649, 9.228, 22.698], [9.247, 7.495, 20.697], [1.103, 8.988, 18.482], [2.553, 7.427, 19.15], [7.901, 2.232, 22.698], [0.165, 0.481, 24.46], [6.787, 7.481, 22.988], [6.534, 2.303, 18.891], [2.973, 7.479, 24.513], [9.372, 9.23, 24.097], [5.256, 5.668, 20.378], [7.9, 9.233, 22.711], [2.646, 5.729, 22.697], [7.762, 0.494, 19.222], [0.128, 2.23, 22.505], [6.522, 3.99, 20.852], [6.517, 0.527, 20.861], [0.12, 5.734, 22.508], [2.652, 2.228, 22.704], [5.414, 3.986, 24.46], [5.195, 2.287, 20.384], [2.974, 0.477, 24.516], [5.014, 9.217, 20.45], [3.987, 4.013, 20.594], [3.792, 2.246, 18.756], [2.626, 6.957, 16.968], [6.788, 0.482, 22.994], [1.292, 7.598, 20.77], [7.899, 5.732, 22.707], [5.413, 7.476, 24.456], [7.793, 7.484, 19.151], [6.785, 3.982, 22.988], [2.616, 0.595, 19.136], [4.12, 2.229, 24.093], [9.243, 0.484, 20.706], [5.374, 2.236, 22.51], [6.356, 9.29, 18.995], [0.164, 7.481, 24.47], [5.374, 9.225, 22.503], [1.536, 3.979, 22.988], [1.537, 0.478, 22.989], [9.434, 6.564, 14.487], [3.9, 5.658, 18.632], [8.84, 9.032, 11.261], [3.794, 6.225, 12.943], [0.007, 10.086, 15.642], [7.3, 0.34, 17.053], [4.616, 5.242, 15.943], [7.04, 5.91, 15.494], [3.829, 3.463, 11.531], [6.038, 9.347, 16.715], [1.595, 9.316, 16.413], [3.734, 8.613, 14.122], [3.604, 9.231, 18.877], [2.438, 0.534, 17.003], [9.259, 3.983, 20.384], [8.906, 9.263, 18.906], [3.95, 2.341, 15.79], [9.223, 1.76, 16.105], [0.078, 5.396, 16.576], [1.467, 7.007, 13.865]]}, "run_times": ["melt and quench of 2 cells with the learned potential PET-MAD, 64 runs (164 atoms): 2,503 to 6,316 s each on 4 vCPUs (AMD EPYC, Intel Xeon).", "r²SCAN relaxation, 127 runs (164 atoms): 469 to 2,619 s each on 16 vCPUs (AMD EPYC, Intel Xeon).", "HSE06 single point, 4 runs (164 atoms): 750 to 1,124 s each on 16 vCPUs (AMD EPYC, Intel Xeon)."]}